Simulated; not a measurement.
{"formula": "WRh5", "space_group": "Amm2", "property": "orbital make-up of the electronic states", "method": {"name": "r²SCAN, with Löwdin's projections of the states", "program": "our DFT code", "known_error": "In our tests on 61 crystals, our DFT code and VASP agreed within 0.05 eV on a centre and 1 point on a share nine times in ten, but another choice of orbitals often changes a share by 10 to 60% of itself, and typically moves a centre by 0.1 eV, or by 0.3 for an early metal's d and 0.7 for a metal's p."}, "notes": ["Our DFT code projects the states on free atoms' orbitals, made orthogonal by Löwdin's method, and our own script averages over energy, so counts and shares are approximate.", "A shell's centre is the mean energy of the middle 80% of its filled states, over all its element's atoms, and its marks are the means around their 10% and 90% points. Its count includes its share of the bonds, so a formally empty shell has one too.", "Energies are from the Fermi level, and states are counted down to −12 eV, or −17 for W 5d. A shell may have gaps between its marks, so its centre is a mean and needn't be a level. Weight in a distant band can pull a mark far out, and the centre too.", "Densities of states are of both spins, and are converged to about 5%, except beside narrow peaks and in dips. Those at the Fermi level are averaged over about 0.1 eV, so beside a steep edge they take in its tail.", "The rest of the states lies in shells that aren't named, such as most elements' outer s, or in no orbital, as between the atoms. Most metals' empty p shells aren't projected on, so their neighbours' counts and shares take in part of that weight.", "These states are calculated without spin–orbit coupling, which would split W 5d."], "caution": "The crystal's structure or ground state is in some doubt; see the notes after the results.", "values": {"filled_shells": {"W 5d": {"electrons_per_atom": 4.8, "centre_eV": -3.41, "lower_mark_eV": -5.9, "upper_mark_eV": -0.9}, "Rh 4d": {"electrons_per_atom": 8.2, "centre_eV": -3.2, "lower_mark_eV": -5.6, "upper_mark_eV": -0.8}}, "states_at_the_fermi_level_per_eV_per_atom": 0.95, "mean_states_per_eV_per_atom_in_ranges_from_the_fermi_level": {"−1.5 to 0 eV": 1.02, "−0.3 to 0 eV": 0.93, "0 to 0.3 eV": 1.03, "0 to 1.5 eV": 0.92}, "shares_at_the_fermi_level_percent": {"Rh 4d": 87, "W 5d": 7, "the rest": 6}, "states_at_the_fermi_level_per_eV_per_atom_of_its_element": {"W 5d": 0.41, "Rh 4d": 0.99}}, "structure": {"cell": {"a": 4.351, "b": 2.733, "c": 14.134}, "sites": [["W", "2a", 0, 0, 0], ["Rh", "2a", 0, 0, 0.3327], ["Rh", "2a", 0, 0, 0.662], ["Rh", "2b", 0.5, 0, 0.1099], ["Rh", "2b", 0.5, 0, 0.4424], ["Rh", "2b", 0.5, 0, 0.7755]], "relaxed_in": "r²SCAN", "starting_structure": "a calculated one from the Alexandria database"}, "ground_state": {"method": "r²SCAN", "program": "our DFT code", "energy_above_hull_meV_per_atom": 62, "magnetic_order": "none"}, "notes_on_the_results": {"notes": ["Within 1.5 eV of the Fermi level the density of states, per eV and atom and averaged over about 0.1 eV, is highest (1.26) at +0.35 eV. Within 1.5 eV of the Fermi level it is lowest (0.64) at the upper end of that range.", "The remaining notes are on the crystal's structure and ground state.", "Another structure of this formula, one from Alexandria in space group Cmmm, lies 62 meV per atom below the crystal."]}, "run_times": {"this_property": ["Our DFT code, r²SCAN single point with density of states (6 atoms, 1,352 k-points, 8,640-point k-mesh for the density of states): 95 s on 16 vCPUs (Intel Xeon)."]}}